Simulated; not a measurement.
{"formula": "C14H20CoN10O8", "space_group": "P-1", "property": "magnetic ground state among collinear orders", "method": {"name": "r²SCAN+rVV10", "program": "dft", "known_error": "On insulators without a U in our tests, it told rightly whether a magnet has a net moment or is an antiferromagnet in 124 of 135, missed measured ordered moments by 0.4 μB on average, and gave an order to 9 of 22 that really have none. Its competing phases and elements may have used any of our builds. Put on one zero, their energies agreed within 0.13 meV per atom in nine of ten, but about one magnetic run in fifty ended in another state."}, "notes": ["The moments are spins alone, and a site's is that within a sphere whose radius is about 0.4 of its atom's shortest bond.", "Without a U, the gap in r²SCAN+rVV10 of a compound with moments on an open d shell can be several times too narrow."], "caution": "Some of these results are doubtful; see the notes after them.", "values": {"magnetic_order": "ferromagnetic", "kind_of_order_is_decided_in_this_method": false, "net_moment_μB_per_formula_unit": 3.0, "magnetisation_T": 0.075, "site_moments_μB": {"Co": 2.6}}, "structure": {"cell": {"a": 6.926, "b": 7.959, "c": 9.216, "alpha": 86.08, "beta": 82.67, "gamma": 67.41}, "sites": [["Co", "1a", 0, 0, 0], ["C", "2i", 0.1867, 0.7669, 0.5468], ["C", "2i", 0.2106, 0.5554, 0.3762], ["C", "2i", 0.2724, 0.4206, 0.4865], ["C", "2i", 0.2814, 0.4796, 0.6235], ["C", "2i", 0.2802, 0.2189, 0.9661], ["C", "2i", 0.3701, 0.1841, 0.6231], ["C", "2i", 0.3915, 0.3163, 0.8596], ["O", "2i", 0.1131, 0.986, 0.1974], ["O", "2i", 0.1281, 0.1921, 0.926], ["O", "2i", 0.2711, 0.7891, 0.9151], ["O", "2i", 0.35, 0.175, 0.089], ["N", "2i", 0.1715, 0.729, 0.4109], ["N", "2i", 0.1924, 0.5205, 0.2402], ["N", "2i", 0.2385, 0.6514, 0.6596], ["N", "2i", 0.3284, 0.2349, 0.4881], ["N", "2i", 0.3432, 0.3265, 0.7105], ["H", "2i", 0.1366, 0.8924, 0.2788], ["H", "2i", 0.1542, 0.9085, 0.567], ["H", "2i", 0.1143, 0.6243, 0.173], ["H", "2i", 0.2087, 0.0507, 0.1921], ["H", "2i", 0.2244, 0.3908, 0.2124], ["H", "2i", 0.2567, 0.7423, 0.8212], ["H", "2i", 0.3469, 0.455, 0.8972], ["H", "2i", 0.4062, 0.8051, 0.9038], ["H", "2i", 0.4247, 0.045, 0.664], ["H", "2i", 0.4393, 0.7513, 0.1362]], "relaxed_in": "r²SCAN+rVV10", "starting_structure": "a measured one from the Crystallography Open Database"}, "ground_state": {"method": "r²SCAN+rVV10", "program": "dft", "energy_above_hull_meV_per_atom": 127}, "notes_on_the_results": {"notes": ["The lowest orders that were compared lie within 1 meV per magnetic atom of each other, so in this method the crystal would order only below about 10 K, if at all, unless other pairs of spins couple more strongly.", "The magnetic order is undecided, since the lowest states are too close to rank with confidence. One of them has opposed spins and no net moment, and the values are for another.", "This is the lowest state found from nine collinear starts. With the full k-points, and relaxed only where that promised a gain, the best other state, in which the share of Co–Co pairs that are opposed is none at 6.93 Å, none at 7.96 Å and all at 9.22 Å, lies within 0.1 meV per Co of it.", "Other spin states of Co were relaxed from the one that is given, of a net 3 μB per Co, with any net moment held. They kept its symmetry, so another distortion could lower them. The state of 1 μB lies 476 meV per Co higher."]}}